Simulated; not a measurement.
{"property": "adsorption energy", "adsorbate": "C2H6", "adsorbate_name": "ethane", "adsorbate_formula": "C2H6", "surface": "bare Al(111)", "series": ["Adsorption of ethyl compounds, EtX, on bare Al(111), changing the head group X", "Adsorption of C2H6 on the close-packed faces of bare metals, changing the metal"], "definition": "The energy of the slab with one adsorbate, less those of the relaxed clean slab and the free adsorbate, so that a negative one means binding. It has no zero-point, thermal or spin–orbit term.", "method": "Plane-wave PAW DFT, with a dipole correction and Gaussian smearing of 0.2 eV, extrapolated to none. r²SCAN+rVV10 relaxed the slabs at a cutoff of 570 eV with a shifted 2×2 mesh, and their energies are single points with a Γ-centred 3×3 mesh. rev-vdW-DF2 and vdW-DF2 each relaxed the lowest structure and its references again, with no search of its own (so a looser form may be lower in it) and with the slab scaled to its own lattice, at 510 eV (570 for vdW-DF2). The free adsorbate is in a box, at Γ with 0.01 eV of smearing. The DFT code's cutoffs are the middle of a smooth edge, and its single points have its search for lower electronic states. The slab's runs have no spin.", "slab": "The slab was cut from the bulk crystal, with 4 atomic layers. The lowest 2 are held at the bulk's places. Its cell has 64 Al, and one adsorbate on one side, which is 0.91 per nm².", "search": "The learned potential PET-MAD with D3 and another learned potential proposed poses from 240 starts and 48 further moves. DFT took a few steps in 10 trials, and went on to relax 4. The search was for the whole molecule, and didn't look for its reactions, whose products may lie much lower. Starts were put in contact, so a barrier may lie between the gas and a structure here.", "known_errors": "Against 16 measured energies of NH₃ and small organic molecules on Cu, Ag, Au and Pt, r²SCAN+rVV10 failed our check. It missed them by 0.22 eV on average (31% of their mean), always binding too strongly, and changes between like cases by 0.22 eV (42%). The other methods' errors in the energies were 11% in rev-vdW-DF2, 34% in vdW-DF2 and 55% in RPBE (4 cases). Against the RPA on its own structures, on Cu, Ru, Mo and TiN, r²SCAN+rVV10 bound molecules more strongly by 0.42 eV on average (44%, in 38 cases), and atoms and radicals by 0.45 eV (12%, in 17). rev-vdW-DF2 did so by 21% and 13%. In 70 random cases, two searches that were at least as thorough as this one differed by over 0.05 eV in five (by up to 1.2 eV, or about 50%), and in a sixth only one of them found a minimum with the molecule whole. So a lower structure is missed in a few per cent or more. In 25 cases, 1.3 to 2 times the area moved the energy by 0.02 eV on average (1%), and 0.19 at most. On ten metallic faces two more held layers moved CO's and O's energies by 0.06 eV on average (2%), and by 0.13 at most.", "adsorption_energy_eV": {"r²SCAN+rVV10": -0.18, "rev-vdW-DF2": -0.19, "vdW-DF2": -0.2}, "agreement": "The 3 functionals agree on the sign. They span 0.02 eV, or 11% of r²SCAN+rVV10's value.", "in_r²SCAN+rVV10": {"geometry": {"about": "A bond here is a distance within 0.4 Å of the sum of two covalent radii, or 0.3 Å with H.", "binding": "No atom of it is within bonding distance of the surface, and it has no ordinary hydrogen bond.", "pair_that_comes_nearest_to_a_bond_ang": {"adsorbate H to surface Al": 3.13}, "height_of_its_lowest_C_over_the_outermost_Al_ang": 3.73, "its_most_changed_bonds_free_and_adsorbed_ang": {"C–H": [[1.091, 1.094], [1.091, 1.094], [1.091, 1.093], [1.091, 1.092]], "C–C": [[1.522, 1.521]]}, "largest_move_in_the_slab_but_for_H_ang": {"Al": 0.03}, "shortest_distance_to_its_periodic_images_ang": 8.72}, "parts_of_the_energy_eV": {"straining_the_slab": 0.0, "straining_the_adsorbate": 0.0, "joining_the_two_in_those_shapes": -0.18}, "rVV10's_term_within_the_whole_eV": -0.12, "bader_charges_e": {"warning": "Some basins in these runs were ill defined or lay off the nuclei, so these charges are less sure than usual.", "net_on_the_adsorbate's_atoms": -0.04}, "dipole_of_the_free_adsorbate_debye": 0.0, "work_function_clean_and_covered_eV": [4.17, 4.09], "structure": {"about": "In Å, from the slab's nearest atom, with z along the outward normal.", "cell_ang": [[11.281, 0.0, 0.0], [-5.641, 9.77, 0.0], [0.0, 0.0, 28.0]], "adsorbate": ["C 1.19 -1.84 3.75", "C 0.89 -0.36 3.94", "H 1.16 -2.38 4.70", "H 2.18 -1.99 3.31", "H 0.46 -2.32 3.08", "H 1.60 0.11 4.61", "H -0.11 -0.21 4.35", "H 0.93 0.18 2.99"], "nearest_atoms_of_the_slab": ["Al 0.00 0.00 0.00", "Al 1.41 -2.44 0.00", "Al 2.82 0.00 0.01", "Al -1.41 -2.44 0.01", "Al 1.41 2.44 0.02", "Al 4.23 -2.44 0.02", "Al 0.00 -4.88 0.02", "Al -1.41 2.44 0.03", "Al 2.82 -4.88 0.03", "Al -2.82 0.00 0.03"]}}, "as_the_other_functionals_relaxed_it": {"rev-vdW-DF2": {"lattice_longer_by_percent": 1.3, "distance_from_its_H_to_Al_ang": 3.15}, "vdW-DF2": {"lattice_longer_by_percent": 2.6, "distance_from_its_H_to_Al_ang": 3.21}}, "orbital_levels_from_the_vacuum_eV": {"about": "An empty level within 1.2 eV of the vacuum is left out.", "r²SCAN+rVV10": {"free_adsorbate": {"highest_filled": -8.42}}}, "runs_below": "They are those on the slab with its adsorbate, and any that ran out of memory. The references' had like inputs, and are left out with their warnings. The first steps were stopped after six on purpose, which the DFT code can call a failure.", "run_times": ["relaxations with a learned potential, and not DFT (72 atoms): 8 s on one shared H100.", "search for poses with the learned potential PET-MAD-S 1.6.0 and D3 (72 atoms): 607 s on 16 vCPUs (Intel Xeon).", "r²SCAN+rVV10 first steps from several poses in the DFT code, 3 runs (72 atoms): 504 to 924 s each on 8 vCPUs (Intel Xeon).", "r²SCAN+rVV10 relaxation, 4 runs (72 atoms): 31 to 53 s each on 8 vCPUs (AMD EPYC, Intel Xeon).", "r²SCAN+rVV10 single point, 5 runs (72 atoms): 49 to 310 s each on 8 vCPUs (AMD EPYC, Intel Xeon).", "rev-vdW-DF2 relaxation (72 atoms): 267 s on 8 vCPUs (Intel Xeon).", "rev-vdW-DF2 single point (72 atoms): 41 s on 8 vCPUs (AMD EPYC).", "vdW-DF2 relaxation (72 atoms): 110 s on 8 vCPUs (AMD EPYC).", "vdW-DF2 single point (72 atoms): 59 s on 8 vCPUs (Intel Xeon)."]}